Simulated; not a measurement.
{"formula": "Ta4SiTe4", "space_group": "Pbam", "property": "vacancy", "of": {"defect": "Si vacancy", "charge": 0}, "method": {"name": "r²SCAN+rVV10 supercell, relaxed in a fixed cell", "program": "dft", "known_error": "In 25 pure metals the vacancy's energy was 0.3 eV from the measured one on average and up to 1.1 eV off; no alloy or metallic compound was checked, and of magnetic compounds only two oxides, whose O vacancies were 0.3 and 0.9 eV too high."}, "notes": ["It is in a supercell of 72 atoms that repeats every 9.6 Å.", "In the compound the chemical potential of Si is at most its element's, and wherever it is lower, the vacancy costs less by as much.", "The values leave out spin–orbit coupling.", "The remaining notes are on the crystal's structure and ground state.", "The ground state's band edges weren't searched for again with spin–orbit coupling, so its gap with that may be too wide. The ground state's two gaps alone don't show whether spin–orbit coupling has inverted the bands."], "caution": "The crystal's structure or ground state is in some doubt; see the notes after the results.", "values": {"formation_energy_with_its_atom_put_in_its_element_eV": 5.11, "the_same_with_no_atom_moved_eV": 5.4, "element_as": "Si (space group Fd-3m)", "change_of_net_moment_muB": 0.0}, "structure": {"cell": {"a": 10.658, "b": 18.458, "c": 4.791}, "sites": [["Ta", "4g", 0.0616, 0.1185, 0], ["Ta", "4g", 0.2064, 0.9654, 0], ["Ta", "4h", 0.1024, 0.8915, 0.5], ["Ta", "4h", 0.189, 0.0595, 0.5], ["Si", "4e", 0, 0, 0.25], ["Te", "4g", 0.1715, 0.6028, 0], ["Te", "4g", 0.1761, 0.8127, 0], ["Te", "4h", 0.1037, 0.2059, 0.5], ["Te", "4h", 0.1437, 0.4385, 0.5]], "relaxed_in": "r²SCAN+rVV10", "starting_structure": "a measured one from the Crystallography Open Database"}, "ground_state": {"method": "r²SCAN+rVV10", "program": "dft", "energy_above_hull_meV_per_atom": 0, "magnetic_order": "none"}, "notes_on_the_results": {"notes": ["Relaxing moves the nearest atoms: 2 Si by 0.14 Å inwards; 8 Ta by 0.02 Å inwards.", "A learned potential (PET-OMat) gave DFT its first guess, and found no other low minimum by pushing the atoms around this vacancy.", "The remaining notes are on the crystal's structure and ground state.", "The ground state's bands, in r²SCAN+rVV10, touch or overlap only slightly, and that functional can close a real gap."]}, "run_times": {"this_property": ["The learned potential PET-OMat, relaxations of a supercell with a vacancy (71 atoms, 1 defect position): 36 s on 16 vCPUs (AMD EPYC).", "r²SCAN+rVV10 relaxation in a fixed cell, 2 runs (8 k-points): 56 s (72 atoms, 5 steps) and 72 s (71 atoms, 7 steps) on 16 vCPUs (AMD EPYC).", "r²SCAN+rVV10 single point, 6 runs: from 14 s (36 atoms, 16 k-points) to 4.0 min (71 atoms, 72 k-points) on 16 vCPUs (AMD EPYC), summing to 8.3 min.", "Together these used 3.0 vCPU-hours.", "Its runs, timed or not, include those on the perfect crystal, but not any shared ones behind its element's energy."]}}